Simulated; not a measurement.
{"formula": "K4P2O7", "space_group": "P6_3/mmc", "property": "refractive index and optical absorption", "method": {"name": "r²SCAN by independent particles, moved to HSE06's gap, without excitons, local fields, phonons or spin–orbit coupling", "program": "dft", "known_error": "In our tests on 54 crystals with direct gaps over 1.2 eV, it missed the refractive index measured below the gap by 3% on average, while Abbe numbers were about a quarter too high, and absorption near the edge was often only half the measured."}, "notes": ["The remaining notes are on the crystal's structure and ground state.", "A real form can lie above another if it is made at high pressure or temperature. DFT can also misrank two forms, as r²SCAN puts rutile above anatase, and hcp Co above bcc.", "The gap in r²SCAN is typically 20 to 30% too narrow, by our tests."], "caution": "The crystal's structure or ground state is in some doubt; see the notes after the results.", "structure": {"cell": {"a": 5.917, "c": 14.882}, "sites": [["K", "2a", 0, 0, 0], ["K", "2b", 0, 0, 0.25], ["K", "4f", "1/3", "2/3", 0.5794], ["P", "4f", "1/3", "2/3", 0.1421], ["O", "2c", "1/3", "2/3", 0.25], ["O", "12k", 0.1909, 0.3818, 0.1136]], "relaxed_in": "r²SCAN", "starting_structure": "a measured one from the Crystallography Open Database"}, "values": {"refractive_index_at_long_wavelengths": 1.5, "electronic_permittivity": 2.25, "refractive_index_at_589_nm": 1.51, "birefringence_at_long_wavelengths": 0.002, "birefringence_at_589_nm": 0.002, "abbe_number": 74, "onset_of_direct_absorption_at_1_per_μm_eV": 6.97, "onset_above_band_gap_eV": 1.54, "onset_of_direct_absorption_at_10_per_μm_eV": 8.39, "direct_absorption_at_589_nm_per_μm": 0, "efficiency_of_an_ideal_solar_cell_0.5_μm_thick_by_direct_absorption_percent": 0.0}, "measured": ["Measured on K4P2O7 (phase not stated): refractive index 1.495 (at 589 nm, in the basal plane).", "Measured on K4P2O7 (phase not stated): refractive index 1.502 (at 589 nm, along c)."], "ground_state": {"method": "r²SCAN", "program": "dft", "energy_above_hull_meV_per_atom": 23, "magnetic_order": "none"}, "notes_on_the_results": {"notes": ["Every transition is moved up by 1.01 eV, which makes the least direct gap 5.43 eV, as in HSE06. That is also its band gap.", "The transition across r²SCAN's least direct gap, at Γ, is forbidden or nearly so: its Kane energy 2|p|²/m is under 0.01 eV. The first transition at that point whose mean Kane energy is 1 eV or more lies 1.80 eV higher.", "Direct absorption that is under 1 per μm, but can still matter in a thick piece, begins at the least direct gap of 5.43 eV.", "Some polarisation reaches 1 per μm at 6.92 eV, and at 7.07 eV all of them do, a spread of 0.16 eV. By axis, it is first reached at 6.92 eV across c and 7.07 eV along c.", "Up to 12 eV, the mean ε₂, smoothed, has peaks of 0.51 at 8.5 eV and 3.1 at 10.1 eV.", "The onsets share the error of HSE06's gap. In our tests on crystals other than halides to which it gave 4 to 6 eV, HSE06 missed 14 measured band gaps by 0.4 eV on average, nearly always too narrow, and 28 edges of absorption by as much, either way.", "The remaining notes are on the crystal's structure and ground state.", "The crystal lies 23 meV per atom above another structure of this formula, one built by analogy with a form of K₃LiP₂O₇, in space group C2."]}, "run_times": {"this_property": ["HSE06 single point with band energies (26 atoms, 32 k-points, bands at 2 k-points): 37 s on 16 vCPUs (AMD EPYC).", "r²SCAN single point with independent-particle optics, 2 runs (26 atoms, 50 k-points): 27 s (1 k-point for the optics, 50 empty bands) and 17 min (90 empty bands) on 4 vCPUs.", "Together these used 79 vCPU-minutes."]}}